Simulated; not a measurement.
{"formula": "GdDyO2(OH)2", "space_group": "Pm", "property": "refractive index and optical absorption", "method": {"name": "r²SCAN by independent particles, moved to HSE06's gap, without excitons, local fields, phonons or spin–orbit coupling", "program": "our DFT code", "known_error": "We have no test on magnets or with 4f electrons held in the core, and in our tests on 54 other crystals with direct gaps over 1.2 eV, it missed the refractive index measured below the gap by 3% on average."}, "notes": ["In a magnet one shift for all transitions is crude, and those within an ion's own shell, which colour many such crystals, are missing. The 4f electrons of Dy are held in the core, so every transition from or to them is missing, and the real crystal can absorb light below these onsets. r²SCAN misplaces the f levels of Gd, so the transitions from or to them are unreliable.", "Spin–orbit coupling, which is left out, may lower the onsets.", "The remaining notes are on the crystal's structure and ground state.", "Dy is calculated as trivalent, with its 4f electrons held in the core, so their moment and levels are left out. Its PAW file is pslibrary's, regenerated with an added f projector that was set by agreement with VASP.", "The gap in r²SCAN is usually too narrow, but the 4f levels that are left out, above all Pr's and Tb's, can really lie inside a wide gap, and make the real one narrower still.", "r²SCAN can choose the wrong magnetic order, or give one to a crystal that really has none."], "values": {"refractive_index_at_long_wavelengths": 1.86, "electronic_permittivity": 3.45, "refractive_index_at_589_nm": 1.88, "refractive_index_at_589_nm_by_polarisation": {"perpendicular to the ab plane": 1.85, "along b": 1.9, "along a": 1.9}, "birefringence_at_long_wavelengths": 0.05, "birefringence_at_589_nm": 0.052, "abbe_number": 49, "onset_of_direct_absorption_at_1_per_μm_eV": 6.07, "onset_above_band_gap_eV": 0.51, "onset_of_direct_absorption_at_10_per_μm_eV": 6.34, "direct_absorption_at_589_nm_per_μm": 0, "efficiency_of_an_ideal_solar_cell_0.5_μm_thick_by_direct_absorption_percent": 0.0}, "structure": {"cell": {"a": 4.317, "b": 3.67, "c": 6.021, "beta": 108.86}, "sites": [["Gd", "1a", 0, 0, 0], ["Dy", "1b", 0.3342, 0.5, 0.6205], ["O", "1a", 0.4225, 0, 0.3771], ["O", "1a", 0.4298, 0, 0.8547], ["O", "1b", 0.8997, 0.5, 0.7576], ["O", "1b", 0.9184, 0.5, 0.2541], ["H", "1a", 0.6529, 0, 0.3975], ["H", "1b", 0.6917, 0.5, 0.2449]], "relaxed_in": "r²SCAN", "starting_structure": "a calculated one from the Open Quantum Materials Database"}, "ground_state": {"method": "r²SCAN", "program": "our DFT code", "energy_above_hull_meV_per_atom": 2, "magnetic_order_without_the_4f_moments_of_Dy": "antiferromagnetic"}, "notes_on_the_results": {"notes": ["Every transition is moved up by 1.10 eV, which makes the least direct gap 5.64 eV, as in HSE06. The band gap in HSE06 is 5.56 eV, and without phonons nothing is absorbed between the two.", "The transition across r²SCAN's least direct gap is weak: its Kane energy 2|p|²/m is 0.48 eV, as a mean over polarisations. The first transition at that point whose mean Kane energy is 1 eV or more lies 0.43 eV higher.", "Direct absorption that is under 1 per μm, but can still matter in a thick piece, begins at the least direct gap of 5.64 eV.", "Some polarisation reaches 1 per μm at 5.71 eV, and at 6.26 eV all of them do, a spread of 0.56 eV. The first polarisation lies at 3° from a and the last at 6° from c, 80° apart.", "Up to 13 eV, the mean ε₂, smoothed by 0.1 eV, has peaks of 4.2 at 9.8 eV and 5.5 at 11.9 eV.", "The onsets share the error of HSE06's gap. In our tests on crystals other than halides to which it gave 4 to 6 eV, HSE06 missed 14 measured band gaps by 0.4 eV on average, nearly always too narrow, and 28 edges of absorption by as much, either way."]}, "run_times": {"this_property": ["Our DFT code, HSE06 single point with band energies (16 atoms, 45 k-points, bands at 6 k-points, spin-polarised): 2.4 min on 16 vCPUs (AMD EPYC).", "Our DFT code, r²SCAN single point with independent-particle optics (16 atoms, 243 k-points, 132 bands, k·p interpolation between the k-points, spin-polarised): 50 s on 16 vCPUs (AMD EPYC).", "Our DFT code, r²SCAN single point with independent-particle optics (16 atoms, 243 k-points, 1 k-point for the optics, 62 empty bands, spin-polarised): 97 s on 16 vCPUs (Intel Xeon).", "Together these used 78 vCPU-minutes."]}}